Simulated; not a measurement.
{"formula": "Rb4SrMn3F12", "space_group": "Im-3m", "property": "a calculation that gave no result", "of": {"calculation": "magnetocrystalline anisotropy", "settings": {"functional": "r2SCAN", "self-consistent": false}}, "method": {"name": "magnetocrystalline anisotropy, for the crystal as relaxed in r²SCAN+U (U = 1.7 eV on Mn)", "program": "dft"}, "notes": ["The remaining notes are on the crystal's structure and ground state.", "In our tests on five chlorides and bromides, the gap in r²SCAN with a U was up to 1.5 eV too narrow. We have tested no fluoride, whose gap may be several eV too narrow.", "r²SCAN+U can choose the wrong magnetic order, or give one to a crystal that really has none."], "structure": {"cell": {"a": 8.725}, "sites": [["Rb", "8c", 0.25, 0.25, 0.25], ["Sr", "2a", 0, 0, 0], ["Mn", "6b", 0, 0.5, 0.5], ["F", "12d", 0.25, 0, 0.5], ["F", "12e", 0.2661, 0, 0]], "relaxed_in": "r²SCAN+U (U = 1.7 eV on Mn)", "starting_structure": "a calculated one from the Alexandria database"}, "ground_state": {"method": "r²SCAN+U", "program": "dft", "energy_above_hull_meV_per_atom": 33, "magnetic_order": "antiferromagnetic"}, "notes_on_the_results": {"notes": ["It gave no orbital moments. Spin–orbit coupling is added to the collinear state by second variation. In r²SCAN the spin moments within atomic spheres are Mn ±4.15, F2 ±0.03 μB. This calculation leaves out the U, so its moments and gap differ from the ground state's. Without spin–orbit coupling, and on a rough k-mesh, the gap is about 3.3 eV. The crystal and its order are cubic, so to second order in the coupling no direction is favoured. The fourth-order constant that is left isn't calculated. Orbital moments within atomic spheres are all under 0.002 μB. The finest k-mesh has 27 points, with 348 empty bands and a smearing of 0.05 eV."]}, "run_times": {"this_calculation": ["r²SCAN single point with force-theorem magnetic anisotropy (40 atoms, 3×3×3 k-mesh, spin-polarised): 75 s on 16 vCPUs (Intel Xeon)."]}}